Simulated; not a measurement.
{"material": "amorphous Sb₂₀Ga₇Te₅₇.₇Se₁₅.₃", "family": "chalcogenide glasses", "design": {"Ge": 0, "As": 0, "Sb": 20, "Si": 0, "Ga": 7, "chalcogens": {"Te": 79, "Se": 21}}, "nominal_atomic_percent": {"Sb": 20, "Ga": 7, "Te": 57.67, "Se": 15.33}, "method": "One small cell of this glass, which a learned potential quenched from the melt. r²SCAN-D3 in the DFT code relaxed the atoms without spin, in a cell whose volume the potential had set, and HSE06 was run on the result. A gap lies between a cell's highest filled and lowest empty levels at Γ. The gap without tail states leaves about four orbitals per hundred atoms out of each band. The formation energy is from the elements' crystals, with no correction. The quench is many orders of magnitude faster than any real melt's, and the glass has no hydrogen or pores, so a deposited film may be denser or lighter. This composition may crystallise or unmix when it is really melted. In tests r²SCAN-D3 lowered the potential's resting cells by 20 to 75 meV/atom, so the potential's structures are approximate. No glass with Sb and without Ge was compared with measurements. In such selenides this potential has given Sb four Se at 2.72 Å, where measured Ge–Ga–Sb–Se glasses have three at 2.58 Å, so this network may be its artefact.", "check_against_measurements": "None of these values has been checked against measurements.", "atoms_in_the_cell": {"Ga": 6, "Sb": 16, "Se": 12, "Te": 46}, "shows_crystalline_order": false, "formation_energy_ev_per_atom": -0.089, "r2scan_gap_ev": 0.783, "r2scan_gap_without_tail_states_ev": 1.06, "hse06_gap_ev": 1.067, "hse06_gap_without_tail_states_ev": 1.398, "relaxation": {"converged": true, "steps": 23, "energy_change_ev": -3.412, "largest_force_left_ev_per_angstrom": 0.058}, "structure_from_the_learned_potential": {"cubic_cell_side_angstrom": 13.863, "positions_angstrom": {"Ga": [[8.137, 5.291, 5.608], [6.373, 7.901, 3.68], [4.17, 11.304, 9.162], [4.717, 10.766, 5.612], [4.863, 4.414, 4.655], [9.535, 4.489, 10.579]], "Sb": [[2.188, 10.152, 1.981], [8.126, 10.007, 11.009], [2.336, 2.132, 12.277], [0.921, 3.405, 2.352], [12.442, 9.106, 3.355], [11.389, 13.059, 3.961], [3.656, 7.746, 12.882], [4.399, 1.222, 1.367], [11.278, 5.275, 2.697], [11.814, 13.347, 7.719], [3.74, 2.893, 8.514], [8.68, 0.012, 10.944], [6.856, 8.474, 7.399], [13.545, 4.573, 8.323], [3.26, 0.467, 4.924], [10.146, 12.054, 0.391]], "Se": [[1.901, 0.693, 2.656], [0.962, 7.791, 12.388], [12.528, 11.975, 1.744], [5.389, 13.349, 9.632], [3.421, 13.811, 13.125], [8.391, 7.674, 5.025], [1.012, 9.711, 4.285], [2.996, 11.428, 7.109], [9.056, 11.879, 9.34], [5.228, 2.061, 4.146], [6.047, 4.893, 6.67], [5.543, 9.363, 9.708]], "Te": [[7.292, 12.203, 12.842], [1.672, 2.998, 6.176], [7.157, 11.085, 6.425], [10.949, 9.926, 12.14], [4.066, 10.565, 13.085], [10.327, 4.522, 6.871], [1.846, 0.795, 9.289], [4.337, 8.196, 5.316], [13.054, 1.722, 9.305], [2.306, 11.175, 11.003], [5.75, 4.961, 12.189], [12.343, 2.845, 3.796], [9.28, 0.67, 5.762], [6.026, 5.538, 2.464], [0.045, 9.661, 0.01], [3.434, 3.852, 0.527], [7.09, 1.924, 0.027], [5.507, 0.758, 7.429], [0.595, 7.628, 7.345], [7.832, 13.272, 3.741], [4.503, 12.05, 3.32], [9.328, 2.674, 8.71], [6.84, 8.053, 13.493], [9.15, 0.865, 1.696], [10.991, 10.599, 5.293], [2.918, 7.207, 8.846], [12.751, 9.067, 9.063], [3.194, 7.473, 1.799], [11.804, 5.956, 10.284], [9.947, 3.449, 12.963], [10.644, 7.346, 13.131], [13.739, 11.634, 9.042], [13.767, 6.028, 1.515], [13.618, 13.644, 5.591], [12.666, 3.968, 12.46], [11.225, 13.632, 12.176], [7.551, 6.196, 10.302], [1.884, 4.987, 10.19], [9.804, 8.066, 1.808], [13.74, 1.755, 0.113], [5.484, 2.505, 10.97], [9.35, 8.118, 8.821], [8.3, 4.009, 3.307], [6.555, 9.772, 1.819], [12.021, 6.742, 4.998], [2.36, 5.226, 4.691]]}}, "structure_relaxed_by_dft": {"cubic_cell_side_angstrom": 13.863, "positions_angstrom": {"Ga": [[8.222, 5.096, 5.737], [6.582, 7.673, 3.777], [3.844, 11.193, 8.892], [4.543, 10.701, 5.451], [4.873, 4.319, 4.821], [9.725, 4.723, 10.686]], "Sb": [[2.252, 10.371, 1.719], [8.242, 10.358, 10.559], [2.521, 2.096, 12.288], [0.844, 3.166, 2.403], [12.764, 9.174, 3.024], [11.518, 13.395, 3.913], [3.406, 7.507, 12.741], [3.975, 0.934, 1.564], [11.334, 5.2, 2.804], [11.952, 13.829, 7.915], [3.78, 2.975, 8.402], [8.519, 0.254, 10.968], [6.747, 8.372, 7.182], [13.507, 4.673, 8.438], [3.295, 0.393, 5.246], [10.325, 12.055, 0.299]], "Se": [[1.666, 0.631, 2.884], [0.87, 7.619, 12.261], [12.712, 12.074, 1.336], [4.91, 13.369, 9.393], [3.021, 13.625, 13.288], [8.557, 7.448, 5.132], [1.054, 10.011, 4.095], [2.723, 11.365, 6.829], [8.889, 12.374, 9.08], [5.224, 1.972, 4.307], [6.089, 4.891, 6.813], [5.325, 9.361, 9.367]], "Te": [[6.967, 12.518, 12.758], [1.699, 2.805, 6.31], [6.914, 11.13, 6.43], [10.862, 10.178, 11.891], [4.051, 10.259, 12.736], [10.359, 4.204, 6.976], [2.351, 0.637, 9.396], [4.365, 8.108, 5.12], [13.35, 1.92, 9.561], [2.154, 11.098, 10.884], [6.262, 4.592, 12.546], [12.314, 2.865, 4.081], [9.399, 0.397, 5.728], [6.078, 5.333, 2.62], [13.823, 9.618, 13.688], [3.454, 3.658, 0.701], [7.107, 1.167, 0.094], [5.595, 0.762, 7.148], [1.307, 7.874, 7.472], [7.829, 12.898, 3.897], [4.432, 12.034, 3.184], [9.096, 2.819, 9.023], [7.403, 7.852, 13.001], [9.15, 0.653, 1.903], [10.759, 10.61, 4.648], [3.327, 7.224, 9.297], [12.968, 9.124, 8.603], [3.291, 7.699, 1.712], [11.91, 6.154, 10.237], [9.899, 4.009, 13.235], [10.193, 7.745, 13.184], [13.199, 11.781, 9.49], [13.572, 5.857, 1.065], [13.629, 13.222, 5.781], [12.713, 4.075, 12.899], [11.057, 0.115, 12.149], [7.478, 6.215, 10.511], [1.932, 4.746, 10.168], [9.809, 9.327, 2.209], [13.417, 1.666, 0.332], [5.306, 2.371, 11.2], [9.235, 8.445, 8.79], [8.255, 3.829, 3.432], [7.014, 9.477, 1.906], [12.488, 6.838, 4.773], [2.365, 5.06, 4.843]]}}, "run_times": ["a learned potential's quench at 0.5 K/ps in LAMMPS, 4 melts to a run, 4 runs (399 to 402 atoms): 7,557 to 7,619 s each on 4 vCPUs (Intel Xeon).", "a learned potential's quench of 6 small cells in LAMMPS (80 atoms): 214 s on 4 vCPUs (AMD EPYC).", "r²SCAN-D3 relaxation, 6 runs (80 to 83 atoms): 333 to 869 s each on 16 vCPUs (Intel Xeon).", "r²SCAN-D3 single point, 6 runs (80 to 83 atoms): 19 to 39 s each on 16 vCPUs (AMD EPYC, Intel Xeon).", "HSE06 single point, 6 runs (80 to 83 atoms): 228 to 592 s each on 16 vCPUs (AMD EPYC)."]}